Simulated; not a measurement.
{"formula": "Ba4Mg3", "space_group": "I4/mmm", "property": "Bader charges", "method": {"name": "r²SCAN, with Bader's analysis of the density", "program": "our DFT code", "known_error": "In our tests on over 100 crystals, our DFT code's and VASP's mean charges of an element differed by 0.01 e in the median, and by about 0.3 e at most, in perchlorates, where our DFT code's match a calculation with all the electrons."}, "notes": ["Sites are numbered by element in the order of the structure's list, and are given only where an element's atoms differ by 0.05 e or more.", "A Bader charge is not an oxidation state: in a salt it's usually smaller, and in an alloy it also counts how the atoms share the space.", "Our own script averages the atoms' charges, and gives any maximum of the density on a bond between two like atoms of a non-metal or metalloid to those atoms.", "Electrons between the atoms, as in an electride, count as an atom's unless the density has a maximum there."], "values": {"mean_charges_e": {"Ba": 0.66, "Mg": -0.88}, "charges_of_unlike_sites_e": {"Mg1": -1.33, "Mg2": -0.66}, "mean_basin_volumes_Å3": {"Ba": 46.0, "Mg": 46.5}}, "structure": {"cell": {"a": 4.275, "c": 35.396}, "sites": [["Ba", "4e", 0, 0, 0.1656], ["Ba", "4e", 0, 0, 0.4379], ["Mg", "2a", 0, 0, 0], ["Mg", "4e", 0, 0, 0.27]], "relaxed_in": "r²SCAN", "starting_structure": "a calculated one from the Alexandria database"}, "ground_state": {"method": "r²SCAN", "program": "our DFT code", "energy_above_hull_meV_per_atom": 60, "magnetic_order": "none"}, "run_times": {"this_property": ["Our DFT code, r²SCAN single point with Bader charges (7 atoms, 256 k-points): 17 s on 4 vCPUs (AMD EPYC)."]}}